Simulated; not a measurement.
{"formula": "Cs2U2S5", "space_group": "Cmce", "property": "effective masses", "method": {"name": "r²SCAN+rVV10 without spin–orbit coupling or phonons, as the bare bands' conductivity masses, averaged over each edge's carriers at 300 K", "program": "The DFT code and BoltzTraP2 26.3.1"}, "notes": ["A carrier's mass is the harmonic mean over directions.", "The distance to the next band is the least at one k-point, among the states within 0.1 eV of the edge.", "The moments are held in their order, which a real crystal may have lost at 300 K. Another order, even of nearly the same energy, can halve or double a heavy mass.", "Values are capped at 50 mₑ. A heavier mass is only rough, and the interpolation's noise can make it far too light.", "In reality an actinide's 5f bands are much changed by spin–orbit coupling and by correlation, which are left out, so the figures for any edge that is made of them are only a rough guide.", "The remaining notes are on the crystal's structure and ground state.", "A partly filled 5f shell has several states in r²SCAN, and a calculation can end in one that is up to 0.1 eV per atom above the lowest, with another gap and another ranking of the magnetic orders.", "The ground state's moments on uranium are the spins alone, without the orbital moments that spin–orbit coupling brings. The real moments on uranium, and their order, may be quite different, or they may vanish.", "r²SCAN puts the filled 5f levels of uranium too high and the empty ones too low, so the real gap may be much wider than r²SCAN's.", "With spin–orbit coupling a gap in r²SCAN+rVV10 is usually too narrow, so it needn't be nearer the real one than the gap without.", "r²SCAN+rVV10 can choose the wrong magnetic order, or give one to a crystal that really has none."], "caution": "Some of these results are doubtful; see the notes after them.", "values": {"electron_mass_mₑ": 9.3, "electron_masses_by_direction_mₑ": {"along b": 6.4, "along c": 6.5, "along a": "over 50"}, "electron_density_of_states_mass_mₑ": 5.9, "effective_density_of_conduction_states_at_300_K_per_cm3": 3.6e+20, "distance_to_the_next_conduction_band_of_its_spin_eV": 0.01, "hole_mass_mₑ": 11, "hole_masses_by_direction_mₑ": {"along b": 7.5, "along c": 7.6, "along a": "over 50"}, "hole_density_of_states_mass_mₑ": 6.8, "effective_density_of_valence_states_at_300_K_per_cm3": 4.4e+20, "distance_to_the_next_valence_band_of_its_spin_eV": 0.05}, "structure": {"cell": {"a": 16.678, "b": 7.695, "c": 7.7}, "sites": [["Cs", "8d", 0.209, 0, 0], ["U", "8f", 0, 0.1641, 0.3361], ["S", "4a", 0, 0, 0], ["S", "16g", 0.1021, 0.1434, 0.6433]], "relaxed_in": "r²SCAN+rVV10", "starting_structure": "a calculated one from the Alexandria database"}, "ground_state": {"method": "r²SCAN+rVV10", "program": "dft", "energy_above_hull_meV_per_atom": 0, "magnetic_order": "antiferromagnetic"}, "notes_on_the_results": {"notes": ["Electrons: 6.36 mₑ along b, 6.45 along c and 94 along a, with a harmonic mean of 9.29. Their density-of-states mass, with all bands and valleys, is 5.87 mₑ. At the edge's own wavevector, the next band of its spin lies 0.15 eV higher. Among the states within 0.1 eV of the edge, that vertical distance falls to about 0.01 eV.", "Holes: 7.54 mₑ along b, 7.60 along c and 130 along a, with a harmonic mean of 11.0. Their density-of-states mass, with all bands and valleys, is 6.79 mₑ. At the edge's own wavevector, the next band of its spin lies 0.14 eV lower. Among the states within 0.1 eV of the edge, that vertical distance falls to about 0.05 eV.", "The gap of these bands, 0.71 eV, is well under HSE06's, 1.98, so their edges may be other states than the real ones, or have other shapes.", "The magnetic cell is twice as large as the crystal's primitive cell. That folds the bands, so the next band can be the same one, brought from another wavevector.", "The remaining notes are on the crystal's structure and ground state.", "The ground state's band edges weren't searched for again with spin–orbit coupling, so its gap with that may be too wide."], "on_the_method": {"known_error": "We have no test on magnets or on bands as narrow as its electrons' and holes', whose masses depend strongly on the functional, and whose real carriers often hop as small polarons."}}, "run_times": {"this_property": ["r²SCAN+rVV10 single point with band energies, 6 runs (36 atoms, 128 k-points, spin-polarised): from 89 s (bands at 37 k-points) to 7.7 min (bands at 160 k-points) on 16 vCPUs, summing to 27 min.", "BoltzTraP2, band interpolation and Boltzmann transport (36 atoms, 40 bands, 90 irreducible k-points): 5 s on 4 vCPUs (AMD EPYC).", "Together these used 7.2 vCPU-hours."]}}